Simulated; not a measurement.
{"formula": "YBiTe", "space_group": "I4/mmm", "property": "relaxed structure and formation energy", "method": {"name": "r²SCAN+rVV10", "program": "dft"}, "notes": ["A learned potential took the relaxation's first steps, and DFT finished it. No distortion of lower symmetry was looked for, except any that an order of spins or orbitals brings, so the crystal may be unstable against one.", "The hull is built from a list of measured and predicted phases of these elements, in the same method. Most of those were relaxed by a learned potential and then loosely by DFT, which in a few left the potential's cell as it was.", "In our tests the cohesive energies of 22 transition metals missed by 0.4 eV per atom on average, and a compound carries its elements' errors in proportion.", "Without spin–orbit coupling, which lowers free atoms of Tl, Pb, Bi and Po, the cohesive energy is too high.", "The formation energy is relative to hcp Y (ferromagnetic in r²SCAN+rVV10, unlike the real metal; the moments lower that metal by about 40 meV per Y atom), rhombohedral Bi and trigonal Te."], "values": {"formation_energy_eV_per_atom": -1.191, "energy_above_hull_meV_per_atom": 11, "cohesive_energy_eV_per_atom": 4.32, "band_gap_eV": 0.0, "states_at_fermi_level_per_eV_per_atom": null, "unenhanced_sommerfeld_coefficient_mJ_per_K2_per_mol_of_atoms": null, "density_g_per_cm3": 7.95, "volume_Å3_per_atom": 29.64, "magnetic_order": "none", "formation_energy_with_spin_orbit_eV_per_atom": -1.182, "band_gap_with_spin_orbit_eV": 0.0, "states_at_fermi_level_with_spin_orbit_per_eV_per_atom": null, "dimensions_of_bonding": 3, "is_polar": false, "nearest_neighbours_Å": {"Bi–Bi": 3.08, "Y–Te": 3.16}, "neighbours": {"Y": "5 Te (1 at 3.16 and 4 at 3.19 Å) and 4 Bi at 3.46 Å", "Bi": "4 Bi at 3.08 Å and 4 Y at 3.46 Å", "Te": "5 Y (1 at 3.16 and 4 at 3.19 Å) [TeY₅ square pyramid]"}, "lowest_mixture_of_other_formulas": [{"formula": "Y2Te3", "space_group": "Fddd", "share_of_atoms": 0.556, "formation_energy_eV_per_atom": -1.685, "structure_is_from": "the Materials Project"}, {"formula": "YBi", "space_group": "Fm-3m", "share_of_atoms": 0.222, "formation_energy_eV_per_atom": -1.141, "structure_is_from": "the Materials Project"}, {"formula": "Bi", "share_of_atoms": 0.222}], "energy_above_that_mixture_meV_per_atom": -2}, "structure": {"cell": {"a": 4.354, "c": 18.766}, "sites": [["Y", "4e", 0, 0, 0.1435], ["Bi", "4c", 0, 0.5, 0], ["Te", "4e", 0, 0, 0.312]], "relaxed_in": "r²SCAN+rVV10", "before_relaxation": {"source": "a calculated one from the Alexandria database", "space_group": "I4/mmm", "cell": {"a": 4.398, "c": 18.854}, "sites": [["Y", "4e", 0, 0, 0.1438], ["Bi", "4c", 0, 0.5, 0], ["Te", "4e", 0, 0, 0.3119]]}}, "notes_on_the_results": {"notes": ["The values with spin–orbit coupling rest on a further run, with no atom moved. All the others leave it out. Its states at the Fermi level have no value with spin–orbit coupling, since the further runs, on their own k-points, don't agree well enough with the ground state.", "Through its 5 Te, Y shares edges with 8 Y, and corners with 4 Y (Y–Te–Y 150°). That count leaves out Bi.", "The crystal lies 11 meV per atom above another structure of this formula, one from Alexandria in space group P4/nmm. That structure has a formation energy of −1.203 eV per atom and 29.5 Å³ per atom, and is listed with 6 atoms in its primitive cell. On its own mesh of k-points, that structure's gap is zero in r²SCAN+rVV10.", "No lower state came from starting with parallel spins.", "It has no gap, as the valence and conduction bands overlap, by at least 0.29 eV.", "With spin–orbit coupling it has no gap, as the valence and conduction bands touch. Without it there is none, as they overlap by at least 0.29 eV.", "No value is given for the states at the Fermi level or the Sommerfeld coefficient, since the k-mesh may be too coarse for them."], "on_the_method": {"known_error": "On compounds with a large volume per atom in our tests, it missed measured formation enthalpies by 0.06 eV per atom and volumes by 1.7% on average. Its competing phases and elements may have used any of our builds. Put on one zero, their energies agreed within 0.13 meV per atom in nine of ten, but about one magnetic run in fifty ended in another state."}}, "run_times": {"relaxation_and_ground_state": ["The learned potential PET-MAD, first guess at the structure, which DFT may not use (6 atoms): 14 s on 4 vCPUs (AMD EPYC).", "r²SCAN+rVV10 single point, 5 runs (6 atoms): from 6 s (64 k-points, spin-polarised) to 12 s (512 k-points) on 4 vCPUs (AMD EPYC), summing to 44 s.", "r²SCAN+rVV10 relaxation (6 atoms, 243 k-points, 6 steps): 14 s on 4 vCPUs (AMD EPYC).", "r²SCAN+rVV10 single point with band energies, 2 runs (6 atoms, 243 k-points): 7 s (bands at 129 k-points) and 9 s (bands at 389 k-points) on 16 vCPUs (AMD EPYC).", "r²SCAN+rVV10 single point with band energies, 2 runs (6 atoms, 243 k-points): 9 s (bands at 67 k-points) and 11 s (bands at 32 k-points) on 4 vCPUs (AMD EPYC).", "r²SCAN+rVV10 single point with density of states (6 atoms, 147 k-points, 1,176-point k-mesh for the density of states): 18 s on 4 vCPUs (AMD EPYC).", "r²SCAN+rVV10+SOC single point with density of states (6 atoms, 147 k-points, 1,176-point k-mesh for the density of states): 37 s on 16 vCPUs (AMD EPYC).", "r²SCAN+rVV10+SOC single point with band energies, 2 runs (6 atoms, 147 k-points): 6 s (bands at 12 k-points) and 33 s (with a search for the band edges over many further k-points) on 16 vCPUs.", "Together these used 32 vCPU-minutes."]}}